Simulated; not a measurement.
{"formula": "Sr3BiN", "space_group": "Pm-3m", "property": "point defect", "of": {"defect": "interstitial Sr"}, "method": {"name": "r²SCAN+rVV10 supercell at one k-point, searched from several starting structures in PBEsol, relaxed in VASP, given its energies by single points in our DFT code, corrected for its size, and set against HSE06's band edges", "program": "VASP 6.6.1 for the supercells' structures, with our DFT code for their energies, our DFT code for the band edges and the permittivity, and pydefect 0.10.1 for the correction", "known_error": "This sort of defect wasn't checked systematically, but donors' levels deeper than 0.1 eV were 0.4 eV from measured ones on average, and anion vacancies' 0.6 eV; formation energies were 0.5 eV off for Schottky and Frenkel pairs, nearly all in halides, and a like calculation of neutral oxygen vacancies was 0.8 eV off. All those tests but the oxygen vacancies' had VASP's energies for the supercells, and not our DFT code's. The cells weren't relaxed again in our DFT code, which would usually change the energies only slightly."}, "notes": ["Charges from +2 to 0 were calculated, in a supercell of 50 atoms whose images lie 11.6 Å apart. There, at one mean-value k-point, away from Γ, VASP relaxed seven defect structures with PBEsol, and then, with r²SCAN+rVV10, the best at each charge that the defect held. A relaxation stops, often at its first step in the second functional, once it is predicted to gain under 4 meV more in the first or 8 meV in the second, and that gain is counted. One that runs out of steps may have up to 50 meV left. The size correction (after Kumagai and Oba) uses a static permittivity of 28.", "N₂ is taken as no richer than at 1000 K and 1 bar, and all else is at 0 K.", "Only its likeliest places were calculated, so a lower one may have been missed. Only the nearest neighbours are listed, so longer bonds may be left out.", "The remaining notes are on the crystal's structure and ground state.", "The ground state's two gaps alone don't show whether spin–orbit coupling has inverted the bands.", "Without spin–orbit coupling, the gap in r²SCAN+rVV10 of a compound of Pb, Bi or Po can be far wider than the real one, as it is in PbTe and Bi₂Te₃.", "With spin–orbit coupling a gap in r²SCAN+rVV10 is usually too narrow, unless the bands are inverted, so it needn't be nearer the real one than the gap without."], "caution": "Some of these results are doubtful; see the notes after them.", "structure": {"cell": {"a": 5.199}, "sites": [["Sr", "3c", 0, 0.5, 0.5], ["Bi", "1a", 0, 0, 0], ["N", "1b", 0.5, 0.5, 0.5]], "relaxed_in": "r²SCAN+rVV10", "starting_structure": "a calculated one from the Materials Project"}, "values": {"host_band_gap_eV": 0.92, "stable_charges": [2, 1, 0], "further_charges_may_be_stable": true, "transition_levels": [{"charges": "+2/+1", "above_valence_band_eV": 0.9, "below_conduction_band_eV": 0.02, "kind": "shallow donor"}, {"charges": "+1/0", "above_valence_band_eV": 0.92, "below_conduction_band_eV": 0.01, "kind": "shallow donor"}], "formation_energy_with_fermi_level_at_valence_band_top_eV": {"+2": 1.64, "+1": 2.54, "0": 3.46}, "formation_energy_with_fermi_level_in_mid_gap_eV": 2.56, "growth_for_these_energies": {"favours_the_defect": "most", "chemical_potentials_from_elements_at_0_K_eV": {"Sr": 0.0}, "in_equilibrium_with": ["elemental Sr"]}, "opposite_growth": {"chemical_potentials_from_elements_at_0_K_eV": {"Sr": -1.15}, "in_equilibrium_with": ["N₂ gas at 1000 K and 1 bar", "solid Sr₃Bi₂ (structure by analogy)"], "adds_to_formation_energy_eV": 1.15}}, "ground_state": {"method": "r²SCAN+rVV10", "program": "our DFT code", "energy_above_hull_meV_per_atom": 0, "magnetic_order": "none"}, "notes_on_the_results": {"notes": ["Aligned by the mean electrostatic potential, HSE06's valence-band top lies 0.35 eV below r²SCAN+rVV10's, and its conduction-band bottom 0.08 eV above r²SCAN+rVV10's, whose gap is 0.49 eV with the supercell's settings. These values leave out spin–orbit coupling, which narrows the ground state's gap by 0.21 eV. Unless it is said below, a deep level stays put while those edges move, so its depth changes by that edge's shift.", "The formation energies and levels are from single points in our DFT code with r²SCAN+rVV10, at the same k-point, on the structures that VASP relaxed: the perfect cell's and the defect's at charges of +2 and 0. The elements' energies are our DFT code's too, as the chemical potentials are. The structures, the spins, the orbitals that decide which states count and the band masses are VASP's. So are r²SCAN's own gap and band edges above.", "The level (+2/+1) is shallow: no deeper state of its electron was found by a search that began in PBEsol, and a hydrogen-like model with a calculated band mass of 0.32 free-electron masses binds it by roughly 0.022 eV. The level (+1/0) is shallow: no deeper state of its electron was found by a search that began in PBEsol, and a hydrogen-like model with a calculated band mass of 0.32 free-electron masses binds it by under 0.01 eV.", "At a charge of +2, it has 2 N at 2.52 Å, 1 Sr at 2.84 Å and 2 Bi at 3.16 Å, and one Sr atom has moved 1.5 Å away from it.", "At a charge of 0 it or the atoms near it can rearrange, but the best such structure that was found misses being stable by 0.77 eV where it comes nearest: it has 2 N at 2.55 Å, 1 Sr at 2.73 Å and 2 Bi at 3.14 to 3.16 Å, and one Sr atom has moved 1.3 Å away from it.", "No run was made at a negative charge, since the search stops where PBEsol shows no level of the defect's own for more electrons, so such a state isn't ruled out.", "The remaining notes are on the crystal's structure and ground state.", "Learned potentials relaxed some other structures of this formula and put them higher, and DFT didn't calculate them, so one may still be lower."]}, "run_times": {"this_property": ["Our DFT code, r²SCAN single point, 2 runs (5 atoms): 5 s (54 k-points) and 6 s (256 k-points) on 4 vCPUs (AMD EPYC).", "Our DFT code, r²SCAN single point with band energies, 3 runs (5 atoms): from 5 s (256 k-points, bands at 2 k-points) to 10 s (256 k-points, bands at 44 k-points) on 4 vCPUs (AMD EPYC), summing to 21 s.", "Our DFT code, HSE06 single point (5 atoms, 108 k-points): 14 s on 16 vCPUs (AMD EPYC).", "Our DFT code, r²SCAN DFPT Γ-point phonons, permittivity and Born charges with their ground state (5 atoms, 256 k-points, 2,048-point k-mesh for the density and further k-points of its own for the field's response): 26 s on 16 vCPUs (AMD EPYC).", "pydefect, finite-size charge corrections, 6 runs: 2 to 3 s each on 4 vCPUs (AMD EPYC), summing to 15 s.", "Our DFT code, r²SCAN+rVV10 single point, 3 runs (1 k-point): from 11 s (50 atoms) to 27 s (51 atoms, charged cell) on 4 vCPUs (Intel Xeon), summing to 64 s.", "Our DFT code, r²SCAN+rVV10 single point with band energies (5 atoms, 128 k-points, bands at 4 k-points): 5 s on 4 vCPUs (Intel Xeon).", "Its runs, timed or not, include those on the perfect crystal, and any on an element, but not those behind its hull of competing phases."]}}